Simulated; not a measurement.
{"step": "Ru(CH2CHCHCH2)(PhEt)* → Ru(CH2CHCHCH)(PhEt)* + H*", "covered_by": "H*, 20 in the cell, or 11.8 a nm²", "abbreviations": {"PhEt": "ethylbenzene, C8H10"}, "face": "Ru(10-15)", "about": "Part of a network of reactions for the thermal atomic layer deposition of Ru on itself. The slab was cut from the crystal at rev-vdW-DF2's lattice (a = 2.711, c = 4.276 Å), and is 7.2 Å thick, with its lowest 50% of atoms held. It has narrow (0001) terraces, between steps of both close-packed sorts. In rev-vdW-DF2's tests of this slab with Cl, CO and an adatom, a finer k-mesh than the energies' moved an energy of adsorption by up to 0.01 eV (0.6%), a wider cell (where the site was the same) by 0.01 eV (0.6%), and more held layers by 0.13 eV (7.0%), where the percentages are of those energies' mean size.", "method": "Plane-wave PAW DFT in our DFT code. rev-vdW-DF2 made the structures and vibrations, from starts that learned potentials proposed, and r²SCAN+rVV10, optB88-vdW and RPBE are single points on those structures. optB88-vdW is close kin to rev-vdW-DF2, so their agreement shows little. RPBE has no dispersion, so it binds large fragments too weakly, to the slab and to each other. A star marks what is adsorbed. Energies are electronic, with no zero-point energy unless they say so. PET-MAD ran with D3 dispersion. The slab is Ru100, with its lowest 50 atoms held, in a cell of 1.69 nm² by 25 Å, with a dipole correction. Its k-mesh is 2×2 shifted for structures and 2×2 shifted for energies, which are extrapolated from a Gaussian smearing of 0.2 eV. Each energy had a search for lower electronic states. rev-vdW-DF2's also tested for a magnet, and the other methods have spin only where it found one. In a bond or a structure the slab's atoms are marked (s) and the layer's (l), and z is from the slab's highest atom under the layer alone. Atoms count as bonded within 1.22 times the sum of their covalent radii plus 0.1 Å, and hollows of different stacking aren't told apart. Wavenumbers are with the slab held still, so by the reduced mass the stretch of a bond to one of its atoms is too low, by up to about half where that atom is much the lighter. The layer is held still too, so the stretch of a heavy atom's bond to one of its light atoms can be several times too low. The layer's copies are spectators, and whatever the equation names is added to them. Every structure has that same count, which stay whole on the slab but are arranged anew, and its energy is taken against the layer alone, as its own search arranged it, which needn't be the lowest way. What is added can squeeze the spectators into the rest of a small cell, which can cost more than on a wide face at this coverage. Only a metal atom that is added, bare or in a complex, may bond to spectators, and not if one of its ligands is their like. Any other bond to one counts as another species, and so as another step. Whether such a layer would form, or last at a process's temperature, isn't tested here. Each reactant and product is at its lowest found, in a cell of its own with the whole layer. But Ru(CH2CHCHCH2)(PhEt)* was sought by landing the free molecule, so a lower form may lie behind a barrier. A path may pass through such a form, and the values still count from the given one.", "the_layer_alone_in_rev-vdW-DF2": {"copies_by_their_bonds": {"H to 3 Ru": 10, "H to 2 Ru": 10}}, "search": "The learned potential PET-MAD began 18 scans and 40 guesses with the bonds half made, tried tops in 64 further arrangements of the spectators, and refined the lowest. DFT tried 3 of its lowest paths, and a lower one may exist. Moves between sites, of the spectators too, are taken to be faster than the step.", "known_errors": ["Against 15 barriers of small molecules on Ru, Rh, Ir and NiAl, derived from measurements (three are those of functionals that match molecular beams, one of them RPBE), the mean absolute error was 0.41 eV (46% of the mean size) in rev-vdW-DF2, 0.50 (55%) in r²SCAN+rVV10, 0.35 (39%) in optB88-vdW and 0.16 (18%) in RPBE. On average rev-vdW-DF2 put the 7 from the gas 0.56 eV (77%) too low, the 5 splittings on the surface 0.29 eV (31%) too low and the 3 recombinations 0.28 eV (22%) too high. In rev-vdW-DF2, 29 differences between them of over 0.2 eV (0.87 on average) were 58% off, and 86% had the right sign. So rev-vdW-DF2 missed our pass mark (0.2 eV and 25%, with differences under 50% off and 85% right in sign). RPBE met it. Trends between faces are barely tested. No measured case had a halogen, a precursor or a large ligand, or was on Mo or a silicide.", "In all 26 whole reactions that were checked against tabulated enthalpies (of metal halides, carbonyls and RuO₄), all four methods put the way from the gaseous precursor to the film too far uphill, by a mean 1.6 to 1.9 eV a molecule (47% to 57% of the mean size). Their spread doesn't show this error, and how it's shared among the steps is unknown.", "That check is of clean faces. Among spectators only two values were checked, water's binding among O on Ru and CO's barrier to burning among O on Rh (with 0.44 of a layer, against the measured 0.5), and the mean absolute error was 0.18 eV (20% of the mean size) in rev-vdW-DF2, 0.33 (37%) in r²SCAN+rVV10, 0.18 (21%) in optB88-vdW and 0.27 (30%) in RPBE. These are too few for a pass.", "A lower arrangement may exist. A fragment that is no step's reactant has seldom had such a start.", "Of 161 random states and tops on covered faces, a search twice as long from another seed found one lower by over 0.1 eV for 29 (18%), by 1.12 eV at most, and only a higher one for 25. It found one for 1 of the 2 that had none.", "In 14 random cases with no spin in the narrower cells, VASP's r²SCAN+rVV10 gave the saddles' heights over their two ends within 0.008 eV of this program's on average (1.0% of their mean size), and 0.04 eV at worst."], "outcome": "The top is a saddle that was converged on DFT's forces, with a negative curvature along its mode. DFT relaxations from its two sides gave the structures before and after it. Those could stop at 0.05 eV/Å, so either may be a shelf and no true minimum.", "top_above_the_reactants_eV": {"covered": {"rev-vdW-DF2": 0.66, "r²SCAN+rVV10": 0.66, "optB88-vdW": 0.72, "RPBE": 0.69, "range": "0.06 eV, 9% of their mean size (0.06 eV without RPBE)"}}, "top_above_the_free_molecule_eV": {"covered": {"rev-vdW-DF2": -2.4, "r²SCAN+rVV10": -2.86, "optB88-vdW": -2.11, "RPBE": 0.73, "range": "3.59 eV, 177% of their mean size (0.75 eV without RPBE)", "signs": "differ, but only by RPBE's"}, "clean": {"rev-vdW-DF2": -4.92, "r²SCAN+rVV10": -5.48, "optB88-vdW": -4.71, "RPBE": -2.02}}, "rise_of_the_top_from_the_clean_face_eV": {"rev-vdW-DF2": 2.52, "r²SCAN+rVV10": 2.62, "optB88-vdW": 2.6, "RPBE": 2.75, "range": "0.23 eV, 9% of their mean size (0.10 eV without RPBE)", "signs": "agree"}, "entrance": "PET-MAD pressed the molecule through the layer onto the slab and lifted it off in several ways, and DFT relaxed only the highest point of the lowest one or two, with the height of its centre held and springs that keep its bonds from stretching far, which can raise it. A point whose layer then moved by over 0.8 Å is passed over, so the easiest way in may be lower. It lay 3.3 Å from the slab, and at -0.55 eV against the free molecule in rev-vdW-DF2. So no clear barrier over the gas was seen, but the potential may hide one further in.", "rates": {"about": "By transition-state theory, at kT/h over the highest in free energy of the top and the two sides, with no tunnelling, diffusion or count of equivalent paths. Where two fragments meet, a constant is per site, and is to be multiplied by both coverages. The adsorbate's atoms vibrate harmonically on a rigid slab, with imaginary modes and those under 50 cm⁻¹ raised to that, which understates the entropy of what is loosely bound. They leave out the layer's own vibrations and the entropy of its arrangements. The products apart have no energy here, so no rise to them is counted.", "°C": [200, 300, 400], "forward": {"rev-vdW-DF2_zero_point_change_to_the_top_eV": -0.1, "rev-vdW-DF2_prefactor_over_the_top_at_300_°C_per_s": "6.0e+12", "log10_rate_constant_per_s": {"rev-vdW-DF2": [6.8, 7.9, 8.7], "r²SCAN+rVV10": [6.8, 7.9, 8.7], "optB88-vdW": [6.2, 7.4, 8.2], "RPBE": [6.5, 7.6, 8.4], "range": [0.6, 0.5, 0.5], "range_without_RPBE": [0.6, 0.5, 0.5]}}, "from_the_gas": {"about": "Of an ideal gas that is trapped at every collision, and then either leaves or takes this step, on 15 sites a nm². It assumes a free way to where the path begins, which may be a ready hole in the layer, so the real chance may be orders of magnitude lower.", "collisions_per_site_and_s_at_10_Pa": [5000.0, 4500.0, 4200.0], "log10_chance_per_collision_if_the_way_in_is_free": {"rev-vdW-DF2": [0.0, 0.0, 0.0], "r²SCAN+rVV10": [0.0, 0.0, 0.0], "optB88-vdW": [0.0, 0.0, 0.0], "RPBE": [-12.5, -11.3, -10.4], "range": [12.5, 11.3, 10.4], "range_without_RPBE": [0.0, 0.0, 0.0]}}}, "in_rev-vdW-DF2": {"apart": {"Ru(CH2CHCHCH2)(PhEt)*": "Ru to 5 Ru; C to 1 Ru (×7)", "H*": "H to 2 Ru"}, "along_the_path": {"before": {"eV_against_the_top_on_the_structures_mesh": -0.42, "parting_C9–H10_Å": 1.12, "bonded": "Ru to 5 Ru; C to 1 Ru (×5); C to 2 Ru; H to 1 Ru"}, "top": {"eV_against_the_top_on_the_structures_mesh": 0.0, "parting_C9–H10_Å": 1.52, "bonded": "Ru to 5 Ru; C to 1 Ru (×5); C to 2 Ru"}, "after": {"eV_against_the_top_on_the_structures_mesh": -0.6, "parting_C9–H10_Å": 2.69, "bonded": "Ru to 5 Ru; C to 1 Ru (×4); C to 2 Ru (×2); H to 1 Ru"}}, "at_the_top": {"bonds_to_the_slab_Å": {"Ru1–Ru(s)": [2.69, 2.71, 2.74, 2.75, 2.75], "C2–Ru(s)": [2.23], "C5–Ru(s)": [2.22], "C7–Ru(s)": [2.32], "C9–Ru(s)": [2.17], "C22–Ru(s)": [2.24, 2.46], "C24–Ru(s)": [2.21]}, "own_bonds_Å": {"C2–C5": 1.42, "C5–C7": 1.45, "Ru1–C9": 2.1, "C7–C9": 1.43, "Ru1–H10": 1.67, "C12–C16": 1.53, "Ru1–C19": 2.19, "C16–C19": 1.5, "Ru1–C20": 2.36, "C19–C20": 1.42, "C20–C22": 1.47, "C22–C24": 1.43, "C24–C26": 1.42, "Ru1–C28": 2.27, "C19–C28": 1.44, "C26–C28": 1.42}, "bader_charge_e": -0.32, "bader_charges_e": {"Ru1": 0.32, "C2": -0.17, "C5": -0.1, "C7": -0.1, "C9": -0.28, "C12": 0.03, "C16": 0.07, "C19": -0.06, "C20": -0.09, "C22": -0.17, "C24": -0.09, "C26": -0.05, "C28": -0.09}, "work_function_eV": {"the_layer_alone": 5.53, "with_it": 4.3}, "wavenumbers_cm-1": "817i 51 66 92 103 107 116 136 152 165 182 210 215 236 252 265 296 311 336 365 377 389 463 481 495 521 571 650 656 689 722 728 737 767 789 838 842 859 884 894 916 924 931 955 973 983 1004 1040 1042 1060 1091 1133 1149 1177 1215 1223 1232 1272 1296 1310 1358 1368 1373 1380 1415 1424 1443 1444 1450 1456 1474 1808 2721 2926 2940 2962 2965 3006 3012 3016 3020 3045 3073 3076 3087 3100 3115", "to_the_nearest_spectators_Å": ["H11–H(l) 1.89", "H23–H(l) 1.93", "H21–H(l) 2.05"], "structure_Å": "Ru1 0.00 0.00 0.82; C2 3.52 -3.70 1.73; H3 2.54 -4.17 1.62; H4 4.29 -4.36 2.15; C5 3.63 -2.32 2.07; H6 4.54 -1.99 2.58; C7 2.59 -1.32 1.96; H8 2.75 -0.43 2.56; C9 1.38 -1.52 1.22; H10 -0.08 -1.44 1.65; H11 1.23 -2.56 0.89; C12 -2.76 0.77 4.42; H13 -3.19 1.72 4.06; H14 -3.57 0.19 4.89; H15 -2.02 1.00 5.20; C16 -2.14 -0.02 3.26; H17 -2.91 -0.23 2.50; H18 -1.76 -0.99 3.62; C19 -1.01 0.75 2.62; C20 -1.24 1.80 1.70; H21 -2.27 1.97 1.39; C22 -0.31 2.93 1.57; H23 -0.81 3.93 1.61; C24 1.00 2.81 2.14; H25 1.60 3.69 2.37; C26 1.34 1.55 2.70; H27 2.37 1.41 3.04; C28 0.37 0.57 2.99; H29 0.63 -0.27 3.63; Ru(s) -0.73 1.17 -1.56; Ru(s) 0.57 -1.20 -1.59; Ru(s) -1.99 -1.03 -0.75; Ru(s) 1.16 2.31 -0.01; Ru(s) 2.52 -0.22 -0.09; Ru(s) 3.88 -2.53 -0.13; Ru(s) -0.04 4.67 -0.15; H(l) 0.87 -4.15 -0.06; H(l) -0.95 5.76 1.03; H(l) -2.96 3.19 -0.11"}}, "doubts": ["Some of these results are doubtful; see the notes after them."], "notes_on_the_results": {"doubts": ["Ru(CH2CHCHCH2)(PhEt)* has a ring that lies on the surface, and holds its Ru by only one carbon, so it's well on the way to splitting.", "Ru(CH2CHCHCH2)(PhEt)* on the clean face has a ring that lies on the slab, and holds its Ru by only one carbon, so it's well on the way to splitting."]}, "run_times": ["a search for a fragment's layers with the learned potential PET-MAD (140 atoms): 1,670 s on 16 vCPUs (AMD EPYC).", "anneals by molecular dynamics, and relaxations with a learned potential, and not DFT (120 atoms): 63 s on one shared H100.", "relaxations with a learned potential, and not DFT (120 atoms): 1 s on one shared H100.", "rev-vdW-DF2 relaxation of a slab in our DFT code, 4 runs (120 atoms): 158 to 213 s each on 16 vCPUs (AMD EPYC).", "rev-vdW-DF2 single point on a slab in our DFT code, with a search for lower electronic states, 4 runs (120 to 149 atoms): 68 to 840 s each on 16 vCPUs (AMD EPYC).", "a search for a fragment's poses with the learned potential PET-MAD (129 atoms): 3,362 s on 16 vCPUs (Intel Xeon).", "a search for a step's saddles with the learned potential PET-MAD, 2 runs (129 to 149 atoms): 914 to 1,240 s each on 16 vCPUs (AMD EPYC).", "a search for a fragment's poses among spectators with the learned potential PET-MAD (149 atoms): 2,726 s on 16 vCPUs (Intel Xeon).", "rev-vdW-DF2 search for a saddle and its ends in our DFT code, with the learned potential PET-MAD choosing the steps (149 atoms): 2,544 s on 16 vCPUs (AMD EPYC).", "r²SCAN+rVV10 single point on a slab in our DFT code, with a search for lower electronic states, 2 runs (120 to 149 atoms): 293 to 395 s each on 16 vCPUs (AMD EPYC).", "optB88-vdW single point on a slab in our DFT code, with a search for lower electronic states, 2 runs (120 to 149 atoms): 85 to 146 s each on 16 vCPUs (AMD EPYC, Intel Xeon).", "RPBE single point on a slab in our DFT code, with a search for lower electronic states, 2 runs (120 to 149 atoms): 63 to 116 s each on 16 vCPUs (AMD EPYC, Intel Xeon).", "rev-vdW-DF2 force constants of an adsorbate by finite differences in our DFT code, 5 runs (149 atoms): 1,324 to 1,956 s each on 16 vCPUs (AMD EPYC, Intel Xeon)."]}